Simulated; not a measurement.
{"formula": "KAgPuCl6", "space_group": "P-31c", "property": "refractive index and optical absorption", "method": {"name": "r²SCAN+rVV10 by independent particles, moved to HSE06's gap, without excitons, local fields, phonons or spin–orbit coupling", "program": "dft", "known_error": "We have no test on magnets, and in our tests on 54 other crystals with direct gaps over 1.2 eV, it missed the refractive index measured below the gap by 3% on average."}, "notes": ["Spin–orbit coupling, which is left out, splits a partly filled f shell, and may change the gap and this spectrum markedly.", "The onsets share the error of HSE06's gap. We have no test on such magnets, and in our tests on four magnetic dioxides of actinides HSE06 missed the measured gap by 0.3 eV on average.", "The remaining notes are on the crystal's structure and ground state.", "A partly filled 5f shell has several states in r²SCAN, and a calculation can end in one that is up to 0.1 eV per atom above the lowest, with another gap and another ranking of the magnetic orders.", "r²SCAN puts the filled 5f levels of plutonium too high and the empty ones too low, so the real gap may be much wider than r²SCAN's, as it was by 1.5 to 2 eV in our tests of three dioxides.", "r²SCAN+rVV10 can choose the wrong magnetic order, or give one to a crystal that really has none."], "caution": "Some of these results are doubtful; see the notes after them.", "values": {"refractive_index_at_long_wavelengths": 1.82, "electronic_permittivity": 3.3, "refractive_index_at_589_nm": 1.97, "refractive_index_at_589_nm_by_polarisation": {"across c": 2.04, "along c": 1.84}, "birefringence_at_long_wavelengths": 0.093, "birefringence_at_589_nm": 0.396, "abbe_number": null, "onset_of_direct_absorption_at_1_per_μm_eV": 1.9, "onset_above_band_gap_eV": 0.0, "onset_of_direct_absorption_at_10_per_μm_eV": 4.05, "direct_absorption_at_589_nm_per_μm": 6.7, "efficiency_of_an_ideal_solar_cell_0.5_μm_thick_by_direct_absorption_percent": 19.3}, "structure": {"cell": {"a": 6.869, "c": 13.228}, "sites": [["K", "2b", 0, 0, 0], ["Ag", "2c", "1/3", "2/3", 0.25], ["Pu", "2d", "2/3", "1/3", 0.25], ["Cl", "12i", 0.0132, 0.3682, 0.6355]], "relaxed_in": "r²SCAN+rVV10", "starting_structure": "a calculated one from the Alexandria database"}, "ground_state": {"method": "r²SCAN+rVV10", "program": "dft", "energy_above_hull_meV_per_atom": 25, "magnetic_order": "antiferromagnetic", "kind_of_order_is_decided_in_this_method": false}, "notes_on_the_results": {"notes": ["Every transition is moved up by 1.21 eV, which makes the least direct gap 1.90 eV, as in HSE06. That is also its band gap.", "The transition across r²SCAN+rVV10's least direct gap is weak: its Kane energy 2|p|²/m is 0.01 eV, as a mean over polarisations (0.02 across c and 0.00 along c). Several states lie at each end, and the Kane energy is summed over those at one end. No transition at that point up to 3.0 eV higher has a mean Kane energy of 1 eV.", "The polarisations' onsets lie close together: their spread, from where one reaches 1 per μm to where all do, is 0.01 eV.", "Up to 9 eV, the mean ε₂, smoothed by 0.1 eV, has 5 peaks, of which the lowest in energy and the most prominent are 0.99 at 2.1 eV, 0.95 at 4.1 eV, 1.8 at 5.8 eV and 2.2 at 6.7 eV.", "Light of 589 nm lies above the direct gap, so the index there is the real part of a complex one, which we haven't tested and which can change fast with the wavelength. The mean index doesn't rise from 656 nm to 486, where it is 2.23 and 1.72, so it has no Abbe number.", "Sunlight (AM1.5G) offers 17.0 mA/cm² above the band gap of 1.90 eV, of which a film 500 nm thick on a mirror, with no reflection at its front, absorbs 13.2. With only the radiative loss of a perfect absorber with that gap, a film's efficiency would be 19.3%. That is as uncertain as the absorption near the edge.", "The shift exceeds the gap that it corrects, so the strength of the absorption near the edge is uncertain. Where that absorption is strong, the index is uncertain too, even at long wavelengths. In a magnet one shift for all transitions is crude, and those within an ion's own shell, which colour many such crystals, are missing. Its magnetic order, with its orbitals, has less symmetry than the given structure, and so adds to any difference between polarisations. Domains, or warmth, would average that part out. With Pu, spin–orbit coupling could lower the edge by anything from almost nothing to about 1.2 eV, and no value from this spectrum is corrected for that. If p, d or f levels of Pu form a band edge, spin–orbit coupling mixes them, which can brighten a weak or forbidden transition, though not one that parity forbids. r²SCAN+rVV10 misplaces the f levels of Pu, so the transitions from or to them are unreliable.", "The order of its spins splits polarisations that the given structure makes alike, so the spread of the onsets is unsure, and the birefringence may owe something to that order.", "The remaining notes are on the crystal's structure and ground state.", "The ground state's moments on plutonium are the spins alone, without the orbital moments that spin–orbit coupling brings. The real moments on plutonium, and their order, may be quite different, or they may vanish.", "In its magnetic order, a distortion strains the crystal by up to 1.1% and shifts atoms by up to 0.04 Å, which is averaged out in the structure that is given.", "The ground state's band edges weren't searched for again with spin–orbit coupling, so its gap with that may be too wide.", "Its orders lie further apart than couplings of spins could put them, mostly by their fillings of the 5f orbitals, so the order is in doubt."]}, "run_times": {"this_property": ["HSE06 single point with band energies, 2 runs (36 atoms, 6 k-points, bands at 6 k-points, spin-polarised): 22 to 32 min each on 32 vCPUs (Intel Xeon).", "PBEsol+U single point, 2 runs (36 atoms, 4 k-points, spin-polarised): 46 to 80 s each on 4 vCPUs (Intel Xeon).", "PBEsol+U search for the lowest filling of the orbitals (36 atoms, 4 k-points, spin-polarised, light settings): 1.8 min on 16 vCPUs (Intel Xeon).", "r²SCAN+rVV10 single point with independent-particle optics, 2 runs (36 atoms, 45 k-points, spin-polarised): 4.0 min (1 k-point for the optics, 105 empty bands) and 66 min (236 empty bands, k·p interpolation between the k-points) on 16 vCPUs (Intel Xeon).", "Together these used 48 vCPU-hours."]}}